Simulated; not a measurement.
{"formula": "CaBi2Se4", "space_group": "R-3m", "property": "Seebeck coefficient against doping and temperature", "of": {"carriers": "electrons"}, "method": {"name": "Boltzmann equation at a constant relaxation time, on r²SCAN's bands with spin–orbit coupling and without rVV10", "program": "The DFT code and BoltzTraP2 26.3.1", "known_error": "In our tests on 18 doped crystals with gaps under 1 eV in r²SCAN, it missed 76 measured coefficients by 24 μV/K in the median, and nine in ten by under 100. Our checks add no k-points between the lines that a note describes, so a value can occasionally be off by several times what they show, above all where many bands cross near an edge, as in a supercell."}, "notes": ["The undoped values hang on the gap, and the coefficient above all on the assumption that electrons and holes have the same relaxation time. At 300 K they hold only for a perfect crystal, since a real one's defects can outnumber so few carriers.", "Each mass is that of one parabolic band with as many electrons and the same conductivity or Seebeck coefficient. Those are of the electrons alone, and count the undoped crystal's own among them.", "The values without an axis are for grains of all orientations side by side.", "While one sign of carrier conducts, the coefficient depends on how the relaxation time changes with energy, and not on its length. The second set of values has scattering in proportion to the density of states, which in doped crystals missed measurements by more, nearly always falling short, and sometimes had the wrong sign.", "Doping only moves the Fermi level in the static crystal's bands, which is crude at 10²¹ per cm³. Phonon drag and polarons are left out, and whether the crystal can be so doped or so heated isn't calculated.", "The remaining notes are on the crystal's structure and ground state.", "The ground state's two gaps alone don't show whether spin–orbit coupling has inverted the bands.", "Without spin–orbit coupling, the gap in r²SCAN+rVV10 of a compound of Pb, Bi or Po can be far wider than the real one, as it is in PbTe and Bi₂Te₃.", "With spin–orbit coupling a gap in r²SCAN+rVV10 is usually too narrow, unless the bands are inverted, so it needn't be nearer the real one than the gap without."], "caution": "Some of these results are doubtful; see the notes after them.", "values": {"net_doping_per_cm3": [1e+18, 1e+19, 1e+20, 1e+21], "seebeck_coefficient_microvolt_per_K": {"300 K": [-300, -131, -41, null], "600 K": [-357, -220, -87, null], "900 K": [-167, -255, -136, null]}, "seebeck_coefficient_with_scattering_by_density_of_states_microvolt_per_K": {"300 K": [-236, -70, 10, null], "600 K": [-306, -140, -7, null], "900 K": [-217, -183, -38, null]}, "seebeck_coefficient_by_axis_microvolt_per_K": {"a": {"300 K": [-301, -132, -45, null], "600 K": [-360, -224, -91, null], "900 K": [-173, -260, -138, null]}, "c": {"300 K": [-290, -117, 47, null], "600 K": [-318, -178, -11, null], "900 K": [-101, -196, -82, null]}}, "conductivity_over_relaxation_time_1e18_per_ohm_m_s": {"300 K": [0.13, 1.2, 6.0, null], "600 K": [0.11, 0.89, 5.5, null], "900 K": [0.32, 0.75, 4.8, null]}, "conductivity_over_relaxation_time_by_axis_1e18_per_ohm_m_s": {"a": {"300 K": [0.18, 1.6, 8.7, null], "600 K": [0.15, 1.2, 7.8, null], "900 K": [0.45, 1.0, 6.9, null]}, "c": {"300 K": [0.041, 0.34, 0.76, null], "600 K": [0.029, 0.22, 0.71, null], "900 K": [0.072, 0.15, 0.64, null]}}, "undoped_seebeck_coefficient_microvolt_per_K": {"300 K": -287, "600 K": -176, "900 K": -125}, "undoped_seebeck_coefficient_with_scattering_by_density_of_states_microvolt_per_K": {"300 K": -517, "600 K": -301, "900 K": -209}, "undoped_seebeck_coefficient_by_axis_microvolt_per_K": {"a": {"300 K": -304, "600 K": -180, "900 K": -130}, "c": {"300 K": -154, "600 K": -133, "900 K": -59}}, "undoped_conductivity_over_relaxation_time_1e18_per_ohm_m_s": {"300 K": 0.00034, "600 K": 0.047, "900 K": 0.3}, "undoped_conductivity_over_relaxation_time_by_axis_1e18_per_ohm_m_s": {"a": {"300 K": 0.00045, "600 K": 0.064, "900 K": 0.42}, "c": {"300 K": 0.00012, "600 K": 0.013, "900 K": 0.068}}, "undoped_carriers_of_each_sign_per_cm3": {"300 K": 1700000000000000.0, "600 K": 3.4e+17, "900 K": 3e+18}, "fermi_level_above_the_conduction_band_bottom_eV": {"300 K": [-0.02, 0.06, 0.22, null], "600 K": [-0.11, 0.01, 0.2, null], "900 K": [-0.15, -0.05, 0.17, null]}, "conductivity_mass_in_electron_masses": {"300 K": [0.21, 0.24, 0.47, null], "600 K": [0.29, 0.32, 0.52, null], "900 K": [0.4, 0.42, 0.58, null]}, "seebeck_mass_in_electron_masses": {"300 K": [0.22, 0.23, 0.3, null], "600 K": [0.26, 0.27, 0.33, null], "900 K": [0.31, 0.31, 0.38, null]}, "highest_power_factor_over_relaxation_time_1e10_W_per_m_K2_s": {"300 K": 2.2, "600 K": 7.5, "900 K": 14}, "doping_at_that_power_factor_per_cm3": {"300 K": 7e+20, "600 K": 7e+20, "900 K": 8e+20}, "seebeck_coefficient_at_that_power_factor_microvolt_per_K": {"300 K": -34, "600 K": -61, "900 K": -81}, "with_a_coefficient_of_at_least_100_microvolt_per_K": {"highest_power_factor_over_relaxation_time_1e10_W_per_m_K2_s": {"300 K": 2.0, "600 K": 4.9, "900 K": 10}, "doping_at_that_power_factor_per_cm3": {"300 K": 9e+18, "600 K": 3e+19, "900 K": 3e+20}, "seebeck_coefficient_at_that_power_factor_microvolt_per_K": {"300 K": -138, "600 K": -150, "900 K": -100}}, "gap_of_these_bands_eV": 0.4}, "structure": {"cell": {"a": 4.159, "c": 39.674}, "sites": [["Ca", "3a", 0, 0, 0], ["Bi", "6c", 0, 0, 0.4257], ["Se", "6c", 0, 0, 0.131], ["Se", "6c", 0, 0, 0.2906]], "relaxed_in": "r²SCAN+rVV10", "starting_structure": "a calculated one from the Alexandria database"}, "ground_state": {"method": "r²SCAN+rVV10", "program": "dft", "energy_above_hull_meV_per_atom": 19, "magnetic_order": "none"}, "notes_on_the_results": {"notes": ["The undoped crystal's own electrons and holes change the coefficient by 10 μV/K or more up to 10¹⁸ per cm³ at 600 K and up to 10¹⁹ at 900 K, and the second set's often at heavier doping and lower temperature too. Those values hang on the gap, and on giving electrons and holes the same relaxation time. r²SCAN usually makes a gap too narrow. HSE06 gives these bands a gap of 0.58 eV.", "The bands have a gap of 0.40 eV, against a gap of 1.10 eV without spin–orbit coupling.", "The sums count the calculated bands' states within 1.2 eV of the band edges, with BoltzTraP2's limit on the Fermi function's argument (fd._FD_XMAX) set to 60. For the second set, our script finds the mean squared velocity at each energy in bins of 0.005 meV, on up to eight randomly shifted k-meshes.", "BoltzTraP2 interpolated the bands from 489 k-points that symmetry leaves distinct, and misses further points near the edges by about 1 meV. The crystal's lattice planes lie up to 13.2 Å apart, so each k-point near a band edge was put on a line of 16 across the zone, at right angles to those planes. As a check, the sums were repeated with lines of half as many, and with a Fourier series that is smoother from one line to the next, each time with other random shifts. That changes the given tables of Seebeck coefficients and conductivities by 2% or less, with a coefficient's size taken as at least 86 μV/K and at most 500.", "A null Seebeck coefficient at one doping is where the Fermi level would lie over 0.5 eV beyond the gap, which wasn't calculated.", "The highest power factor is sought among the dopings of 10¹⁷ to 10²¹ per cm³ that give the coefficient the carriers' own sign, and leave the Fermi level within 0.5 eV of the gap. At 300, 600 and 900 K it is still rising at one of those limits. At 300, 600 and 900 K its coefficient is under 100 μV/K in size, so the carriers' own conduction of heat would leave a poor thermoelectric."]}, "run_times": {"this_property": ["r²SCAN single point, 2 runs (7 atoms): 5 s (64 k-points) and 15 s (196 k-points) on 4 vCPUs (AMD EPYC).", "r²SCAN single point with band energies, 2 runs (7 atoms, 64 k-points): 10 s (bands at 3 k-points) and 11 s (bands at 48 k-points) on 4 vCPUs (AMD EPYC).", "r²SCAN+SOC single point with band energies, 4 runs (7 atoms, 64 k-points): from 18 s (bands at 32 k-points) to 34 s (bands at 27 k-points) on 4 vCPUs, summing to 1.8 min.", "r²SCAN+SOC single point with band energies, 2 runs (7 atoms, 64 k-points, bands at 206 k-points): 3.4 to 4.7 min each on 4 vCPUs (Intel Xeon).", "BoltzTraP2, band interpolation and Boltzmann transport, 3 runs (7 atoms, 6 bands): from 16 s (489 irreducible k-points) to 22 s (253 irreducible k-points) on 4 vCPUs (AMD EPYC), summing to 59 s.", "Together these used 46 vCPU-minutes."]}}